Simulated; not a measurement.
{"formula": "Zr2WAl3", "space_group": "R-3m", "property": "optical response and colour of a metal", "method": {"name": "r²SCAN", "program": "dft", "known_error": "In our tests on 21 metals, its reflectance near 633 nm missed the measured one by 4 percentage points in the median, but by 19 to 28 in copper, TiN and AuAl₂, and in an earlier test by 38 in VN."}, "notes": ["The spectrum is that of independent particles, without local fields or spin–orbit coupling. The free electrons' damping isn't calculated, but taken as 0.1 eV. The transitions between bands are smeared by 0.1 eV, and their lifetimes, which would smooth peaks and dips, are left out.", "A reflectance is a flat surface's at normal incidence, and the colour is that of its mirror reflection in daylight. They and ε are means over polarisations. The film is free-standing and has that mean ε, and the sunlight is AM1.5G. The sphere is far smaller than the wavelength, and a value for a range is a mean over photon energy. The dip is the lowest clear local minimum from 390 to 750 nm, and its place is only rough.", "The lowest plasmon is taken as the first energy at which ε₁ rises through zero with an ε₂ under 2, or under 5 if that zero is sharp. The strongest peak of energy loss can lie far higher. Over 8 eV ε₁ often grazes zero, so the plasmon can be many eV wide, and another zero could have counted. Its energy hasn't been tested against measurement."], "structure": {"cell": {"a": 5.317, "c": 13.144}, "sites": [["Zr", "6c", 0, 0, 0.3714], ["W", "3a", 0, 0, 0], ["Al", "9d", 0.5, 0, 0.5]], "relaxed_in": "r²SCAN", "starting_structure": "a guess, made by putting other elements into a known structure and scaling its cell"}, "values": {"unscreened_plasma_energy_of_free_electrons_eV": 3.68, "least_unscreened_plasma_energy_over_polarisations_eV": 2.96, "polarisation_of_plasmon_and_onset": "along c", "lowest_plasmon_eV": 17.13, "interband_onset_eV": null, "reflectance_percent": {"450 nm": 49, "550 nm": 48, "633 nm": 53, "650 nm": 53}, "permittivity_at_633_nm": {"ε1": 0.15, "ε2": 19}, "dip_in_reflectance": {"wavelength_nm": 510, "reflectance_percent": 46}, "interband_ε2": {"0.5 eV": 47, "0.75 eV": 50, "1 eV": 34, "1.25 eV": 25, "1.5 eV": 24, "2 eV": 19, "3 eV": 16, "5 eV": 7.6}, "colour_CIELAB": {"L*": 75, "a*": 5, "b*": 0, "C*": 5}, "sunlight_absorbed_by_an_opaque_piece_percent": 44, "daylight_through_a_10_nm_film_percent": 27, "width_of_hyperbolic_range_eV": 0.0, "absorption_of_a_small_sphere_in_water_um2_per_um3": {"400 to 700 nm": 14, "700 to 1350 nm": 5.4}, "mean_interband_ε2_from_800_to_2500_nm": 36}, "ground_state": {"method": "r²SCAN", "program": "dft", "energy_above_hull_meV_per_atom": 61, "magnetic_order": "none"}, "notes_on_the_results": {"notes": ["The free electrons' plasma energy is 3.68 eV (3.0 across c and 4.8 along c). The plasmon is given for light polarised along c, where the crystal conducts best. That polarisation's ε₁ first rises through zero at 1.26 eV, but with an ε₂ of 23 that is too damped to count as a plasmon. The lowest zero that is sharp, or has little loss, is the plasmon at 17.13 eV.", "Up to 8 eV, the mean ε₂ of the transitions between bands has a local peak of 11 at 6.8 eV. For light polarised along c, the ε₂ of the transitions between bands is already over 1 at 0.3 eV, the lowest energy that is looked at, so no onset is given. A clear window, in which it stays under 1 just above the plasmon, is looked for only where the plasmon lies under 5 eV.", "At 633 nm, by axis, ε is 1.1 + 20i across c and −1.7 + 18i along c.", "Between 0.5 and 5 eV, a small sphere of it in water absorbs with its most prominent peak at 4.88 eV, where its cross-section for each volume is 51 μm² per μm³ and ε is −0.29 + 7.0i for the polarisation that absorbs most. The sphere's plasmon needs ε₁ near −3.5 and a small ε₂.", "From 4.48 eV to 4.90 eV, ε₁ is negative for one polarisation and positive for another, and that is the widest of several such stretches. But to count as hyperbolic it has to be larger in size than ε₂ in both, and no such range is 0.05 eV wide. Within that stretch it comes nearest at 4.80 eV, where ε is 1.5 + 7.8i across c and −0.61 + 8.0i along c."]}, "run_times": {"this_property": ["r²SCAN single point with independent-particle optics (6 atoms, 8×8×8 k-mesh, 73 bands, k·p interpolation between the k-points): 36 s on 4 vCPUs (AMD EPYC)."]}}